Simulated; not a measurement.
{"formula": "Sc6P2Se3S", "space_group": "C2/m", "property": "electric field gradients and quadrupole couplings", "method": {"name": "r²SCAN", "program": "dft", "known_error": "In our tests on 74 crystals, 83 quadrupole couplings of various elements lay typically 10% from the measured ones, and within 25% four times in five, though small ones can be far off."}, "notes": ["The gradients are for atoms at rest. Vzz is the tensor's principal value of largest size. A coupling is the size of eQVzz/h, for the isotope's tabulated quadrupole moment Q (Stone, IAEA, INDC(NDS)-0833, 2021). A site's number counts its element's sites in the structure's order."], "caution": "Some of these results are doubtful; see the notes after them.", "structure": {"cell": {"a": 16.643, "b": 3.777, "c": 7.651, "beta": 104.27}, "sites": [["Sc", "4i", 0.1636, 0, 0.6009], ["Sc", "4i", 0.1727, 0, 0.0693], ["Sc", "4i", 0.4925, 0, 0.2609], ["P", "4i", 0.3335, 0, 0.1673], ["Se", "2a", 0, 0, 0], ["Se", "4i", 0.335, 0, 0.6658], ["S", "2c", 0, 0, 0.5]], "relaxed_in": "r²SCAN", "starting_structure": "a calculated one from the Alexandria database"}, "values": {"sites": {"Sc1": {"Vzz_1e21_V_per_m2": 1.74, "asymmetry": 0.12, "Vzz_axis": "along its bonds to S and Se", "isotope": "45Sc", "quadrupole_coupling_size_MHz": 9.28, "highest_NQR_line_MHz": 1.99}, "Sc2": {"Vzz_1e21_V_per_m2": 0.31, "asymmetry": 0.52, "Vzz_axis": "at 71° to its shortest bond (to P)", "isotope": "45Sc", "quadrupole_coupling_size_MHz": 1.64, "highest_NQR_line_MHz": 0.342}, "Sc3": {"Vzz_1e21_V_per_m2": -1.53, "asymmetry": 0.01, "Vzz_axis": "along its bonds to P and Se", "isotope": "45Sc", "quadrupole_coupling_size_MHz": 8.16, "highest_NQR_line_MHz": 1.75}, "P": {"Vzz_1e21_V_per_m2": 0.1, "asymmetry": 0.23}, "Se1": {"Vzz_1e21_V_per_m2": 2.04, "asymmetry": 0.04}, "Se2": {"Vzz_1e21_V_per_m2": 1.83, "asymmetry": 0.06}, "S": {"Vzz_1e21_V_per_m2": -0.27, "asymmetry": 0.98, "isotope": "33S", "quadrupole_coupling_size_MHz": 0.461, "highest_NQR_line_MHz": 0.264}}}, "ground_state": {"method": "r²SCAN", "program": "dft", "energy_above_hull_meV_per_atom": 15, "magnetic_order": "none"}, "notes_on_the_results": {"notes": ["At P, Se1, Se2 and S, a coarser mesh of k-points may change the gradient by up to a quarter, or by 0.04 × 10²¹ V/m² where it is small.", "Where the asymmetry is near 1, Vzz's sign and axis say little."]}, "run_times": {"this_property": ["r²SCAN single point with electric field gradients, 2 runs (12 atoms): 18 s (450 k-points) and 25 s (972 k-points) on 16 vCPUs (AMD EPYC)."]}}